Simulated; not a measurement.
{"formula": "Ta7Fe6B8", "space_group": "P6/m", "property": "magnetic ground state among collinear orders", "method": {"name": "r²SCAN", "program": "dft", "known_error": "On metals of V to Ni other than oxides and halides in our tests, it told rightly whether a magnet has a net moment or is an antiferromagnet in 82 of 96, made strong magnets' net moments 14% too large on average, and gave moments to 13 of 22 that have no magnetic order. Its competing phases and elements may have used any of our builds. Put on one zero, their energies agreed within 0.13 meV per atom in nine of ten, but about one magnetic run in fifty ended in another state."}, "notes": ["The moments are spins alone, and a site's is that within a sphere whose radius is about 0.4 of its atom's shortest bond.", "The values with spin–orbit coupling rest on a further run, with no atom moved and the spins started along c. All the others leave it out.", "r²SCAN puts the magnetic metals Cr, Fe and Co too low in energy beside many of their compounds, so one that has been made can seem unstable, most of all where that element is among its competing phases.", "Plain r²SCAN's moments in the antiferromagnetic metals that we tested were about right where the measured ones are large, but 1 to 2 μB too high where those are about 2 μB or less. Plain r²SCAN also gives moments, small or large, to many metals that have no magnetic order."], "caution": "Some of these results are doubtful; see the notes after them.", "structure": {"cell": {"a": 9.048, "c": 3.18}, "sites": [["Ta", "1a", 0, 0, 0], ["Ta", "6j", 0.0842, 0.3772, 0], ["Fe", "6k", 0.161, 0.6453, 0.5], ["B", "2c", "1/3", "2/3", 0], ["B", "6k", 0.0716, 0.8422, 0.5]], "relaxed_in": "r²SCAN", "starting_structure": "a guess, made by putting other elements into another crystal's structure, and relaxing or resizing it with learned potentials"}, "values": {"magnetic_order": "antiferromagnetic", "kind_of_order_is_decided_in_this_method": true, "net_moment_μB_per_formula_unit": 0.0, "site_moments_μB": {"Fe": [1.64, -1.64, 1.39, -1.39]}, "with_spin_orbit": {"sizes_of_spin_moments_μB": {"Fe": {"from": 1.38, "to": 1.64}}}, "without_it_on_the_same_k_points": {"sizes_of_spin_moments_μB": {"Fe": {"from": 1.38, "to": 1.64}}}, "list_of_orders": [{"order": "the ground state's order (spins opposed in 2/3 of the Fe–Fe pairs at 2.58 Å, all at 2.72 Å, 2/3 at 4.11 Å and 1/3 at 4.13 Å)", "energy_meV_per_magnetic_atom": -94}, {"order": "spins opposed in 2/3 of the Fe–Fe pairs at 2.58 Å, 2/3 at 2.72 Å, 2/3 at 4.11 Å and 2/3 at 4.13 Å", "energy_meV_per_magnetic_atom": -86}, {"order": "spins opposed in 2/3 of the Fe–Fe pairs at 2.58 Å, 2/3 at 2.72 Å, 2/3 at 4.11 Å and 1/3 at 4.13 Å", "energy_meV_per_magnetic_atom": -81}, {"order": "spins opposed in 2/3 of the Fe–Fe pairs at 2.58 Å, 1/3 at 2.72 Å, 2/3 at 4.11 Å and 2/3 at 4.13 Å", "energy_meV_per_magnetic_atom": -74}, {"order": "parallel spins", "energy_meV_per_magnetic_atom": 0}]}, "ground_state": {"method": "r²SCAN", "program": "dft", "energy_above_hull_meV_per_atom": 44}, "notes_on_the_results": {"notes": ["By their coarse meshes of k-points, the list's energies can be several meV off.", "Spins are opposed in 2/3 of the Fe–Fe pairs at 2.55 Å and in all at 2.78 Å.", "This is the lowest state found from 20 collinear starts. The list's distances and energies, per Fe, are from rougher runs with fewer k-points, on the structure relaxed from parallel spins. With the two compared states relaxed and with the full k-points, this state lies 104 meV per Fe below parallel spins. The list leaves out further states, from −64 up.", "By our own fit to the orders' energies, the Fe–Fe pairs at 2.58 Å favour opposed spins, yet this order has 1/3 of them parallel. So a non-collinear order, which this search leaves out, is likely to be lower.", "In its magnetic order, a distortion shifts atoms by up to 0.01 Å, which is averaged out in the structure that is given."]}}